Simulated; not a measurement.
{"formula": "KGaCl4", "space_group": "Pnma", "property": "relaxed structure and formation energy", "method": {"name": "r²SCAN+rVV10", "program": "dft"}, "notes": ["A learned potential took the relaxation's first steps, and DFT finished it. No distortion of lower symmetry was looked for, except any that an order of spins or orbitals brings, so the crystal may be unstable against one.", "The hull is built from a list of measured and predicted phases of these elements, in the same method. Most of those were relaxed by a learned potential and then loosely by DFT, which in a few left the potential's cell as it was.", "A label such as Cl1 counts that element's sites, in the structure's order.", "The formation energy is relative to bcc K, α-Ga and Cl₂ molecules.", "The gap of a halide in r²SCAN+rVV10 is typically 25 to 35% too narrow, by our tests."], "caution": "Some of these results are doubtful; see the notes after them.", "structure": {"cell": {"a": 10.29, "b": 7.007, "c": 9.411}, "sites": [["K", "4c", 0.1975, 0.25, 0.218], ["Ga", "4c", 0.0587, 0.25, 0.6851], ["Cl", "4c", 0.2378, 0.25, 0.5621], ["Cl", "4c", 0.3855, 0.25, 0.9476], ["Cl", "8d", 0.0583, 0.5018, 0.8218]], "relaxed_in": "r²SCAN+rVV10", "before_relaxation": {"source": "a calculated one from the Materials Cloud three-dimensional crystals database, as copied in the data set Massive Atomic Diversity", "space_group": "Pnma", "cell": {"a": 10.329, "b": 7.067, "c": 9.624}, "sites": [["K", "4c", 0.2033, 0.25, 0.227], ["Ga", "4c", 0.0523, 0.25, 0.6838], ["Cl", "4c", 0.2303, 0.25, 0.5621], ["Cl", "4c", 0.378, 0.25, 0.9434], ["Cl", "8d", 0.0519, 0.5013, 0.8175]]}}, "values": {"formation_energy_eV_per_atom": -1.78, "energy_above_hull_meV_per_atom": 9, "cohesive_energy_eV_per_atom": 3.31, "band_gap_eV": 5.12, "gap_is_direct": true, "least_direct_gap_eV": 5.12, "density_g_per_cm3": 2.45, "volume_Å3_per_atom": 28.27, "magnetic_order": "none", "dimensions_of_bonding": 3, "is_polar": false, "nearest_neighbours_Å": {"Ga–Cl": 2.18, "K–Cl": 3.18}, "neighbours": {"K": "8 Cl (6 at 3.18 to 3.26 and 2 at 3.86 Å) [2 more Cl at 4.20 Å]", "Ga": "4 Cl at 2.18 Å [GaCl₄ tetrahedron]", "Cl1": "1 Ga at 2.18 Å and 3 K (1 at 3.26 and 2 at 3.86 Å)", "Cl2": "1 Ga at 2.18 Å and 1 K at 3.20 Å", "Cl3": "1 Ga at 2.18 Å and 2 K at 3.18 and 3.21 Å"}, "lowest_mixture_of_other_formulas": [{"formula": "KGa2Cl7", "space_group": "Pna2_1", "share_of_atoms": 0.833, "formation_energy_eV_per_atom": -1.628}, {"formula": "KCl", "space_group": "Fm-3m", "share_of_atoms": 0.167, "formation_energy_eV_per_atom": -2.288, "structure_is_from": "the Materials Project"}], "energy_above_that_mixture_meV_per_atom": -42}, "measured": ["Measured on KGaCl4 (P21/c): volume 29.23 Å³/atom (297 K, diffraction)."], "notes_on_the_results": {"notes": ["The crystal lies 9 meV per atom above another structure of this formula, a measured one (COD 2201772) in space group P2_1/c. That structure has a formation energy of −1.789 eV per atom and 27.9 Å³ per atom, and is listed with 24 atoms in its primitive cell. On its own mesh of k-points, that structure's gap is 5.1 eV in r²SCAN+rVV10.", "The relaxed crystal is itself among the listed phases, one built by analogy with a form of RbGaCl₄.", "No moments survive from a start with parallel spins.", "The band gap is direct, at Γ."], "on_the_method": {"known_error": "On compounds with a large volume per atom in our tests, it missed measured formation enthalpies by 0.06 eV per atom and volumes by 1.7% on average. Its competing phases and elements may have used any of our builds. Put on one zero, their energies agreed within 0.13 meV per atom in nine of ten, but about one magnetic run in fifty ended in another state."}}, "run_times": {"relaxation_and_ground_state": ["The learned potential PET-MAD, first guess at the structure, which DFT may not use (24 atoms): 22 s on 4 vCPUs (AMD EPYC).", "r²SCAN+rVV10 single point, 2 runs (24 atoms): 10 s (60 k-points) and 12 s (16 k-points, spin-polarised) on 16 vCPUs (AMD EPYC).", "r²SCAN+rVV10 relaxation (24 atoms, 16 k-points, 6 steps): 15 s on 16 vCPUs (AMD EPYC).", "r²SCAN+rVV10 single point with band energies (24 atoms, 16 k-points, bands at 40 k-points): 15 s on 16 vCPUs (AMD EPYC).", "r²SCAN+rVV10 single point with band energies (24 atoms, 16 k-points, bands at 4 k-points): 19 s on 4 vCPUs (AMD EPYC).", "Together these used 17 vCPU-minutes."]}}